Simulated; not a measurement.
{"material": "amorphous SiO₂/largely crystalline HfO₂ with an oxide layer of 50% Ba and 50% Te", "family": "dipole layers between amorphous silica and largely crystalline hafnia", "design": {"dopant": "Te", "codopant": "Ba", "share": 50}, "added_cations_1e14_per_cm2": {"Ba": 3.63, "Te": 3.63}, "method": "Learned potentials made this structure. NEP89 quenched the two films, and PET-MAD relaxed them, and then, with every mass set to 25 u, melted the middle of the stack at 5000 K, held it at 3200 K for 4.5 ps, cooled it to 1400 K in 9 ps and then to 100 K, and relaxed it. r²SCAN at 500 eV (PAW, Γ point, dipole correction) then relaxed it for up to 12 steps, towards 0.12 eV/Å. Atoms tagged 0 stayed where the potentials put them, and those tagged 2 moved as one body. The undoped stacks' and crystalline oxides' values were calculated beforehand in the DFT code, with the same PAW files. A threshold shift is the vacuum step of a blank, which is the same stack with a layer of HfO₂, less this stack's.", "check_against_measurements": "This method missed its check: for six elements, differences between mean shifts were 0.32 V off, where 0.25 was allowed and predicting no change gives 0.44. That supports a large change's direction, and not its size. The other quantities are unchecked. No measured shift was compared for Ba. No measured shift was compared for Te.", "limits": "There is no silicon channel, gate metal or fixed charge, and the layer was put at the interface by hand. The potentials have no explicit long-range electrostatics. PET-MAD's energies favour large dipoles more than r²SCAN's do, so it probably exaggerates differences between layers. The slab's free faces can set its gap. The melt's height is fixed by an assumed volume for each oxide, which the added thickness mostly repeats.", "note": "This is one small glass. Its step scatters from glass to glass by 0.6 to 1.2 V, depending on the layer, so only the mean of many is a prediction. A state's shares are as the DFT code divides it among the atoms, and another division would give other shares.", "zero_of_the_shifts": "The blank only adds HfO₂ to HfO₂, which should shift nothing, yet its vacuum step lies 0.26 ± 0.05 V from that of the stack with no layer, for an unknown cause. So the zero of these shifts is unsure by about that much, and those from the blank were mostly more negative than the measured ones.", "threshold_shift_of_all_cells_V": {"mean": -1.042, "standard_error": 0.08, "cells": 127, "mean_from_the_stack_with_no_layer": -0.766}, "r2SCAN": {"vacuum_step_hafnia_less_silica_eV": -0.038, "slab_gap_eV": 2.51, "highest_filled_state_shares": {"O": 0.94, "Si": 0.0, "Hf": 0.05, "Ba": 0.0, "Te": 0.0}, "lowest_empty_state_shares": {"O": 0.44, "Si": 0.02, "Hf": 0.01, "Ba": 0.01, "Te": 0.51}, "threshold_shift_V": -0.96, "largest_force_left_eV_per_angstrom": 0.129, "dopants": {"Ba": {"effective_coordination_number": 7.02, "oxygen_bond_angstrom": 2.743, "share_of_its_oxygens_on_Si": 0.26, "share_of_its_oxygens_on_Hf": 0.7}, "Te": {"effective_coordination_number": 3.0, "oxygen_bond_angstrom": 1.894, "share_of_its_oxygens_on_Si": 0.08, "share_of_its_oxygens_on_Hf": 0.83}}, "Si_O_Si_bridges": 46, "oxygens_on_one_Si": 4, "O_O_bonds": 0}, "structure_from_the_learned_potentials": {"cell_angstrom": [10.5, 10.5, 30.0], "elements": "O O Si Si Si Si O Si O O O Si O O O O O O O O Si Si Si Si O O O O O O O Si O O O O O O Si O Si O O O Si Si Si Si O O Si Si Si O O O Si O O O O O O Si Si Si O O O O O O Hf O O O Hf O Hf O O Hf Hf O Hf O O O O Hf O Hf Hf O O O O O O O O O O O O O O O O Hf O O Hf Hf O Hf O O O O Hf Hf Hf O Hf Hf Hf Hf O O O O O O Hf O O O O Hf Hf O O Hf Ba Te O O O Te O O O O O Ba O O O O Te Ba Ba Te", "tags": "01000011111001110101001001000010001001101101101111101111101100010011000011211122222122212221112211222121211111121222211212121221121122211211212111111111111111111111", "positions_angstrom": [[1.488, 1.186, 7.001], [3.543, 1.514, 9.828], [5.208, 3.607, 6.345], [2.001, 6.512, 8.566], [0.108, 1.765, 7.696], [2.524, 10.424, 6.775], [0.189, 3.913, 11.169], [7.954, 1.081, 11.896], [3.504, 3.344, 11.723], [3.651, 0.746, 12.337], [6.868, 2.302, 12.165], [10.142, 4.735, 7.995], [2.964, 9.984, 8.294], [9.64, 9.014, 10.445], [4.735, 9.818, 10.448], [7.983, 0.187, 13.225], [0.076, 7.246, 5.202], [8.09, 8.896, 15.13], [6.92, 10.474, 6.214], [5.27, 9.733, 13.381], [5.449, 0.636, 6.548], [6.545, 5.991, 6.487], [4.14, 4.808, 11.558], [3.738, 6.014, 6.21], [5.057, 3.62, 7.962], [6.584, 3.806, 10.022], [7.717, 6.801, 5.731], [5.443, 2.107, 5.868], [2.614, 6.814, 5.377], [1.752, 9.341, 5.843], [2.339, 7.173, 9.984], [5.653, 4.68, 9.025], [9.348, 0.839, 7.186], [1.266, 7.563, 7.57], [7.178, 8.123, 10.821], [9.539, 5.99, 7.175], [3.376, 6.123, 7.795], [3.552, 8.397, 12.139], [9.456, 4.914, 10.824], [9.103, 8.836, 6.316], [4.331, 9.794, 12.025], [0.164, 1.849, 9.312], [10.342, 3.314, 7.215], [9.377, 1.782, 11.659], [6.822, 3.818, 11.61], [9.23, 7.217, 6.131], [3.039, 1.86, 11.315], [8.988, 9.634, 14.032], [4.492, 5.234, 10.038], [9.128, 4.573, 9.275], [0.151, 2.303, 10.864], [4.172, 0.146, 9.173], [2.495, 7.318, 11.578], [8.208, 4.622, 11.862], [9.809, 6.441, 11.085], [0.078, 3.972, 16.682], [10.039, 7.963, 11.607], [7.96, 9.428, 8.411], [1.473, 1.701, 11.528], [7.571, 0.248, 10.59], [6.523, 4.466, 5.919], [3.907, 4.44, 5.782], [3.986, 0.092, 6.028], [7.996, 9.237, 10.045], [1.427, 7.761, 5.953], [8.323, 10.082, 6.984], [5.614, 4.709, 12.324], [3.117, 5.909, 12.166], [5.176, 6.732, 6.02], [1.083, 5.178, 8.606], [6.45, 5.825, 8.137], [5.37, 0.556, 8.167], [7.471, 0.451, 20.613], [10.436, 6.937, 18.327], [7.516, 4.218, 22.976], [8.933, 5.7, 21.053], [4.071, 9.108, 20.641], [9.184, 3.012, 21.336], [7.516, 7.999, 24.355], [0.521, 6.752, 22.774], [4.016, 4.224, 22.986], [5.766, 5.335, 23.259], [4.014, 8.002, 24.361], [0.227, 8.471, 20.349], [5.766, 0.09, 23.268], [0.516, 4.223, 22.985], [9.266, 1.453, 24.748], [6.368, 2.43, 20.635], [2.265, 1.458, 24.755], [4.016, 2.754, 24.379], [5.766, 1.455, 24.746], [0.969, 6.675, 20.102], [7.347, 7.102, 20.671], [0.088, 1.929, 19.269], [2.266, 9.15, 24.792], [2.266, 3.902, 24.798], [10.345, 10.254, 14.499], [2.406, 10.303, 21.102], [9.262, 3.898, 24.797], [0.519, 9.477, 22.976], [4.008, 1.505, 22.792], [2.405, 5.921, 18.625], [2.264, 6.708, 24.739], [4.142, 4.777, 16.424], [7.514, 1.5, 22.79], [0.29, 4.639, 19.443], [4.721, 9.252, 18.795], [6.057, 5.269, 21.106], [4.255, 3.971, 19.672], [9.386, 5.329, 18.109], [7.584, 8.965, 20.114], [4.004, 6.753, 22.775], [0.626, 10.301, 19.978], [0.518, 8.0, 24.36], [5.768, 9.146, 24.787], [2.266, 0.096, 23.273], [7.516, 9.473, 22.969], [2.801, 7.58, 20.375], [9.165, 6.023, 16.009], [4.014, 9.477, 22.976], [3.676, 10.259, 17.506], [0.516, 2.753, 24.38], [4.305, 2.142, 20.506], [9.267, 6.703, 24.727], [0.607, 3.355, 20.933], [9.266, 5.334, 23.259], [2.266, 5.34, 23.264], [4.072, 5.872, 20.321], [5.5, 0.089, 21.171], [5.769, 3.9, 24.798], [1.881, 10.285, 18.3], [2.282, 2.431, 20.6], [5.764, 6.706, 24.726], [0.518, 1.505, 22.793], [7.516, 2.751, 24.376], [2.158, 5.191, 21.19], [9.373, 0.233, 21.152], [9.265, 9.143, 24.785], [6.216, 6.489, 15.97], [7.668, 3.926, 20.578], [9.267, 0.09, 23.268], [4.139, 1.39, 18.697], [7.514, 6.747, 22.772], [3.176, 6.529, 16.981], [2.366, 3.147, 17.913], [9.183, 1.615, 17.962], [3.173, 8.434, 16.59], [5.614, 10.355, 16.212], [3.36, 0.876, 15.559], [0.082, 5.111, 15.194], [5.376, 7.564, 20.784], [1.567, 6.161, 15.687], [9.218, 8.312, 12.958], [4.906, 6.397, 18.334], [8.349, 3.573, 18.663], [7.166, 8.714, 17.48], [1.09, 7.866, 12.127], [9.73, 10.268, 18.199], [7.539, 1.004, 18.7], [7.603, 6.186, 18.764], [5.894, 5.17, 17.226], [0.49, 8.862, 16.432], [6.773, 7.339, 13.318], [5.038, 0.777, 14.719]]}, "structure_after_r2SCAN": {"cell_angstrom": [10.5, 10.5, 30.0], "elements": "O O Si Si Si Si O Si O O O Si O O O O O O O O Si Si Si Si O O O O O O O Si O O O O O O Si O Si O O O Si Si Si Si O O Si Si Si O O O Si O O O O O O Si Si Si O O O O O O Hf O O O Hf O Hf O O Hf Hf O Hf O O O O Hf O Hf Hf O O O O O O O O O O O O O O O O Hf O O Hf Hf O Hf O O O O Hf Hf Hf O Hf Hf Hf Hf O O O O O O Hf O O O O Hf Hf O O Hf Ba Te O O O Te O O O O O Ba O O O O Te Ba Ba Te", "tags": "01000011111001110101001001000010001001101101101111101111101100010011000011211122222122212221112211222121211111121222211212121221121122211211212111111111111111111111", "positions_angstrom": [[1.488, 1.186, 7.001], [3.568, 1.496, 9.854], [5.208, 3.607, 6.345], [2.001, 6.512, 8.566], [0.108, 1.765, 7.696], [2.524, 10.424, 6.775], [0.237, 3.824, 11.135], [8.053, 0.951, 11.993], [3.49, 3.276, 11.768], [3.738, 0.64, 12.32], [6.923, 2.162, 12.11], [10.142, 4.735, 7.995], [2.964, 9.984, 8.294], [9.774, 8.797, 10.228], [4.782, 9.748, 10.362], [8.185, 0.235, 13.436], [0.076, 7.246, 5.202], [8.31, 8.538, 14.973], [6.92, 10.474, 6.214], [5.573, 9.628, 13.11], [5.449, 0.636, 6.548], [6.545, 5.991, 6.487], [4.171, 4.718, 11.58], [3.738, 6.014, 6.21], [5.057, 3.62, 7.962], [6.599, 3.762, 9.984], [7.717, 6.801, 5.731], [5.443, 2.107, 5.868], [2.614, 6.814, 5.377], [1.752, 9.341, 5.843], [2.372, 7.134, 9.987], [5.653, 4.68, 9.025], [9.348, 0.839, 7.186], [1.266, 7.563, 7.57], [7.311, 7.874, 10.657], [9.539, 5.99, 7.175], [3.376, 6.123, 7.795], [3.647, 8.336, 12.107], [9.496, 4.832, 10.835], [9.103, 8.836, 6.316], [4.439, 9.718, 11.943], [0.192, 1.796, 9.307], [10.342, 3.314, 7.215], [9.44, 1.694, 11.667], [6.854, 3.688, 11.572], [9.23, 7.217, 6.131], [3.085, 1.776, 11.365], [9.172, 9.506, 14.043], [4.492, 5.175, 10.055], [9.142, 4.572, 9.277], [0.206, 2.215, 10.866], [4.172, 0.146, 9.173], [2.581, 7.258, 11.581], [8.246, 4.481, 11.838], [9.885, 6.324, 11.207], [0.368, 2.884, 16.254], [10.155, 7.894, 11.513], [7.96, 9.428, 8.411], [1.51, 1.594, 11.551], [7.714, -0.014, 10.773], [6.523, 4.466, 5.919], [3.907, 4.44, 5.782], [3.986, 0.092, 6.028], [8.105, 9.067, 10.002], [1.427, 7.761, 5.953], [8.323, 10.082, 6.984], [5.655, 4.566, 12.3], [3.171, 5.846, 12.173], [5.176, 6.732, 6.02], [1.083, 5.178, 8.606], [6.45, 5.825, 8.137], [5.37, 0.556, 8.167], [7.788, -0.606, 20.2], [10.815, 5.829, 17.798], [7.83, 3.073, 22.499], [9.23, 4.545, 20.55], [4.382, 7.955, 20.196], [9.464, 1.828, 20.811], [7.831, 6.854, 23.878], [0.835, 5.607, 22.296], [4.33, 3.079, 22.508], [6.081, 4.189, 22.782], [4.328, 6.857, 23.883], [0.537, 7.319, 19.872], [6.081, -1.055, 22.79], [0.83, 3.078, 22.508], [9.58, 0.308, 24.27], [6.646, 1.304, 20.191], [2.579, 0.313, 24.278], [4.33, 1.609, 23.902], [6.08, 0.31, 24.268], [1.315, 5.54, 19.592], [7.669, 5.987, 20.206], [0.391, 0.802, 18.764], [2.58, 8.005, 24.314], [2.58, 2.757, 24.321], [10.547, 9.971, 14.627], [2.718, 9.155, 20.627], [9.577, 2.753, 24.32], [0.833, 8.332, 22.498], [4.323, 0.36, 22.315], [2.774, 4.778, 18.108], [2.579, 5.562, 24.261], [4.592, 3.828, 15.768], [7.829, 0.355, 22.313], [0.602, 3.536, 18.963], [4.939, 8.104, 18.316], [6.375, 4.143, 20.614], [4.547, 2.812, 19.224], [9.704, 4.24, 17.631], [7.882, 7.878, 19.731], [4.318, 5.608, 22.297], [0.918, 9.151, 19.547], [0.832, 6.855, 23.882], [6.082, 8.001, 24.31], [2.58, -1.049, 22.795], [7.83, 8.328, 22.491], [3.127, 6.429, 19.885], [9.521, 4.949, 15.475], [4.329, 8.332, 22.498], [3.89, 9.135, 17.072], [0.83, 1.608, 23.902], [4.584, 0.986, 20.071], [9.582, 5.558, 24.25], [0.891, 2.228, 20.456], [9.58, 4.189, 22.782], [2.58, 4.195, 22.786], [4.396, 4.718, 19.812], [5.805, -1.043, 20.69], [6.083, 2.755, 24.32], [2.101, 9.123, 17.825], [2.548, 1.284, 20.128], [6.078, 5.561, 24.248], [0.832, 0.36, 22.315], [7.83, 1.606, 23.898], [2.472, 4.05, 20.702], [9.695, -0.899, 20.685], [9.579, 7.998, 24.308], [6.533, 5.754, 15.462], [7.958, 2.79, 20.09], [9.582, -1.055, 22.791], [4.394, 0.229, 18.278], [7.829, 5.602, 22.294], [3.49, 5.451, 16.46], [2.681, 2.057, 17.456], [9.514, 0.46, 17.468], [3.4, 7.36, 16.045], [5.805, 9.353, 15.856], [3.662, 0.193, 15.356], [0.405, 3.942, 14.724], [5.696, 6.429, 20.283], [1.889, 5.007, 15.184], [9.296, 8.454, 12.734], [5.247, 5.299, 17.805], [8.613, 2.54, 18.175], [7.421, 7.765, 17.206], [1.174, 7.816, 12.116], [9.995, 9.124, 17.753], [7.878, -0.07, 18.284], [7.945, 5.205, 18.236], [6.313, 4.304, 16.578], [0.693, 7.774, 15.938], [6.96, 7.134, 13.177], [5.421, 0.268, 14.764]]}, "run_times": ["melt and quench of 2 cells with the learned potential PET-MAD, 64 runs (164 atoms): 2,436 to 5,922 s each on 4 vCPUs (AMD EPYC, Intel Xeon).", "r²SCAN relaxation, 127 runs (164 atoms): 134 to 1,048 s each on 16 vCPUs (AMD EPYC, Intel Xeon).", "HSE06 single point, 4 runs (164 atoms): 400 to 877 s each on 16 vCPUs (AMD EPYC, Intel Xeon)."]}